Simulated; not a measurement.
{"formula": "SrNi9P5", "space_group": "P6_3/mmc", "property": "core-level shift in X-ray photoemission", "of": {"line": "P 2p", "reference": "CoP, in space group 62"}, "method": {"name": "r²SCAN without spin–orbit coupling, with a core electron lifted to the Fermi level on one atom in a supercell of 90 atoms, and the valence electrons relaxed (ΔSCF). Our own script subtracts the reference crystal's result", "program": "VASP 6.6.1", "known_error": "In our tests on 43 lines of metals it missed the measured shifts by 0.3 eV on average, and Pd's and Pt's in intermetallics were about 0.6 too high."}, "notes": ["The sites of P are numbered as the structure lists them, and a value without a site is the mean over its atoms.", "A positive shift is a higher binding energy than the reference's. The initial-state part is from the level's depth in the ground state, and the screening part is positive where the hole is screened less well than in the reference. Satellites, vibrations and surfaces are left out.", "The level's depth is from the crystal's own cell, and the screening part from two runs of the supercell with the same settings, with the hole and without. There the hole's atom is a species of its own, and the others may have softer PAW files.", "The reference was calculated at its measured structure."], "structure": {"cell": {"a": 6.458, "c": 10.688}, "sites": [["Sr", "2a", 0, 0, 0], ["Ni", "6h", 0.2029, 0.4058, 0.25], ["Ni", "12k", 0.4642, 0.9284, 0.6077], ["P", "4f", "1/3", "2/3", 0.0611], ["P", "6h", 0.8263, 0.6526, 0.25]], "relaxed_in": "r²SCAN", "starting_structure": "a calculated one from the Materials Project"}, "values": {"binding_energy_from_the_fermi_level_eV": 129.09, "binding_energy_shift_eV": -0.41, "initial_state_part_eV": -0.49, "screening_part_eV": 0.08, "binding_energy_from_the_fermi_level_by_site_eV": {"P1": 129.47, "P2": 128.84}, "binding_energy_shift_by_site_eV": {"P1": -0.03, "P2": -0.66}, "initial_state_part_by_site_eV": {"P1": -0.21, "P2": -0.68}, "screening_part_by_site_eV": {"P1": 0.18, "P2": 0.01}, "counted_from": "the Fermi level", "reference_counted_from": "the Fermi level"}, "ground_state": {"method": "r²SCAN", "program": "our DFT code", "energy_above_hull_meV_per_atom": 0, "magnetic_order": "none"}, "run_times": {"this_property": ["VASP, r²SCAN ground state with its core levels, 2 runs: 2.0 min (8 atoms, 924 k-points) and 15 min (30 atoms, 320 k-points) on 16 vCPUs (AMD EPYC).", "VASP, r²SCAN ΔSCF core-level binding energy from a ground state and a core-hole run, 3 runs (3×3×3 k-mesh): from 19 min to 34 min (both of those: 90 atoms) on 16 vCPUs, summing to 74 min.", "Together these used 24 vCPU-hours.", "Its runs, timed or not, include those on its reference."]}}